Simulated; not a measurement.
{"formula": "Ca3Ni4In7", "space_group": "C2/m", "property": "plasma frequency and Fermi velocity", "method": {"name": "r²SCAN", "program": "The DFT code and BoltzTraP2 26.3.1", "known_error": "In our tests on 28 metals, its plasma frequencies missed the measured ones by 13% in the median and were mostly too high, most of all in the magnets Fe and FeSn, at 1.7 and 2.6 times the measured."}, "notes": ["BoltzTraP2 interpolated the bands from 4212 irreducible k-points. The sums over the Fermi surface are at 300 K, without spin–orbit coupling. The plasma frequency is Drude's, unscreened. All electrons are taken to have one mean free path λ, which isn't calculated. Correlations that make electrons heavier are left out."], "structure": {"cell": {"a": 16.207, "b": 4.38, "c": 9.756, "beta": 122.93}, "sites": [["Ca", "2a", 0, 0, 0], ["Ca", "4i", 0.3108, 0, 0.3019], ["Ni", "4i", 0.1164, 0, 0.8299], ["Ni", "4i", 0.3328, 0, 0.7158], ["In", "2c", 0, 0, 0.5], ["In", "4i", 0.163, 0, 0.4214], ["In", "4i", 0.3142, 0, 0.9669], ["In", "4i", 0.4967, 0, 0.7253]], "relaxed_in": "r²SCAN", "starting_structure": "a calculated one from the Alexandria database"}, "values": {"plasma_frequency_eV": 3.6, "rms_fermi_velocity_1e5_m_per_s": 4.58, "resistivity_times_mean_free_path_1e-16_ohm_m2": 18.7, "lowest_plasma_frequency_eV": 2.84, "highest_plasma_frequency_eV": 4.57, "resistivity_times_mean_free_path_along_best_axis_1e-16_ohm_m2": 12.2, "resistivity_times_mean_free_path_along_worst_axis_1e-16_ohm_m2": 28.3}, "ground_state": {"method": "r²SCAN", "program": "dft", "energy_above_hull_meV_per_atom": 80, "magnetic_order": "none"}, "notes_on_the_results": {"notes": ["The plasma frequency is 4.57 eV along b, 3.16 at 6° from the normal to the bc plane and 2.84 at 6° from c, with a root mean square of 3.60. On their own k-mesh, these sums have 0.49 states per eV and atom at the Fermi level.", "The resistivity times λ is 12.2 × 10⁻¹⁶ Ω m² along b, 23.5 at 16° from the normal to the bc plane and 28.3 at 16° from c, with a harmonic mean of 18.7."]}, "run_times": {"this_property": ["r²SCAN single point with band energies, 13 runs (14 atoms, 160 k-points): from 15 s (bands at 85 k-points) to 90 s (bands at 1,053 k-points) on 16 vCPUs, summing to 11 min.", "BoltzTraP2, band interpolation and Boltzmann transport, 4 runs (14 atoms): from 4 s (9 bands, 85 irreducible k-points) to 10 s (10 bands, 1,574 irreducible k-points) on 4 vCPUs (AMD EPYC), summing to 23 s.", "BoltzTraP2, band interpolation and Boltzmann transport (14 atoms, 10 bands, 4,212 irreducible k-points): 43 s on 32 vCPUs (AMD EPYC).", "Together these used 3.2 vCPU-hours."]}}